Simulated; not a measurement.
{"formula": "SnGeSe3", "space_group": "P2_1/c", "property": "band gap", "method": {"name": "HSE06, without phonons or spin–orbit coupling, but for the values that name the coupling", "program": "dft", "known_error": "In our tests on 150 semiconductors to which it gave 1 to 4 eV, HSE06 missed the measured gap by 0.3 eV on average, and was up to about 1 eV too narrow in ionic ones."}, "notes": ["The change that spin–orbit coupling makes to the gap is from HSE06 made self-consistent with it.", "Coordinates of k are in the reciprocal axes of the conventional cell."], "values": {"band_gap_eV": 1.46, "gap_type": "indirect", "valence_top_at": "zone-boundary point k = (0.5, 0, 0)", "conduction_bottom_at": "Γ", "least_direct_gap_eV": 1.72, "least_direct_gap_at": "Γ", "band_gap_with_spin_orbit_eV": 1.45, "least_direct_gap_with_spin_orbit_eV": 1.71}, "structure": {"cell": {"a": 7.493, "b": 10.452, "c": 7.269, "beta": 105.01}, "sites": [["Sn", "4e", 0.1272, 0.0906, 0.2505], ["Ge", "4e", 0.3201, 0.7041, 0.5055], ["Se", "4e", 0.0416, 0.683, 0.9378], ["Se", "4e", 0.2256, 0.495, 0.4031], ["Se", "4e", 0.4854, 0.2031, 0.674]], "relaxed_in": "r²SCAN+rVV10", "starting_structure": "a calculated one from the Open Quantum Materials Database"}, "ground_state": {"method": "r²SCAN+rVV10", "program": "dft", "energy_above_hull_meV_per_atom": 7, "band_gap_eV": 1.05, "band_gap_with_spin_orbit_eV": 1.05, "magnetic_order": "none"}, "run_times": {"this_property": ["HSE06 single point with band energies (20 atoms, 45 k-points, bands at 5 k-points): 46 s on 32 vCPUs (AMD EPYC).", "HSE06 single point (20 atoms, 8 k-points): 21 s on 16 vCPUs (AMD EPYC).", "HSE06+SOC single point (20 atoms, 8 k-points): 97 s on 32 vCPUs (AMD EPYC).", "Together these used 82 vCPU-minutes."]}}